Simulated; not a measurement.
{"formula": "ZrCrSi", "space_group": "Pnma", "property": "surface energy and work function", "of": {"face": "(1 0 1)", "termination": "ZrSi, with Zr at 0.36 Å beneath it as cut"}, "method": {"name": "r²SCAN on a slab", "program": "dft", "known_error": "In our r²SCAN tests on four faces of Fe and Ni, work functions were 0.25 to 1.0 eV too low, and Fe's mean surface energy matched measurement; other magnets' are untested."}, "notes": ["The slab was started in the crystal's magnetic order, and no other was tried at the face.", "The surface stress is rough: in our test on one face of a metal, it went from 0.8 to 1.9 N/m with the mesh and the thickness.", "The moments are sizes, for each element's outermost atoms, however deep those lie. Each is within a sphere whose radius is about 0.4 of its atom's shortest bond, so a change in that bond at the face changes the value by that alone.", "The cut breaks 15.6 Zr–Cr (3.06 to 3.25 Å), 15.6 Zr–Si (2.73 to 2.88 Å), 15.6 Zr–Zr (3.31 to 3.59 Å) and 5.2 Cr–Si (2.58 Å) bonds per nm², for the two new faces together.", "The slab is bare and stoichiometric. A learned potential (PET-OMat) chose its cut and starting positions, from which r²SCAN relaxed it. A reconstruction may have been missed, and no other thickness was tried.", "The remaining notes are on the crystal's structure and ground state.", "A real form can lie above another if it is made at high pressure or temperature. DFT can also misrank two forms, as r²SCAN puts rutile above anatase, and hcp Co above bcc.", "r²SCAN puts the magnetic metals Cr, Fe and Co too low in energy beside many of their compounds, so one that has been made can seem unstable, most of all where that element is among its competing phases.", "r²SCAN can give a metal moments that are too large, or that the real one lacks, and can choose the wrong order.", "r²SCAN's large moments on Cr made several metals' volumes over 5% too large in our tests."], "caution": "The crystal's structure or ground state is in some doubt; see the notes after the results.", "values": {"surface_energy_J_per_m2": 2.12, "work_function_eV": 3.6, "tensile_surface_stress_averaged_over_directions_N_per_m": 0.5, "outer_atoms_move_out_from_slab_middle_A": {"Si": -0.06, "Zr": -0.15}, "moment_within_spheres_of_topmost_atoms_μB": {"Cr": 3.24}, "their_moment_within_spheres_in_the_crystal_μB": {"Cr": 2.72}}, "structure": {"cell": {"a": 6.721, "b": 3.7, "c": 7.93}, "sites": [["Zr", "4c", 0.0324, 0.25, 0.1709], ["Cr", "4c", 0.1309, 0.25, 0.5586], ["Si", "4c", 0.2631, 0.25, 0.8643]], "relaxed_in": "r²SCAN", "starting_structure": "a calculated one from the Materials Project", "slab": {"atoms": 24, "thickness_A": 10.3, "surface_cell": {"a": 3.7, "b": 10.4, "gamma": 90.0}}}, "ground_state": {"method": "r²SCAN", "program": "dft", "energy_above_hull_meV_per_atom": 25, "magnetic_order": "antiferromagnetic"}, "notes_on_the_results": {"notes": ["The remaining notes are on the crystal's structure and ground state.", "The crystal lies 25 meV per atom above another structure of this formula, one built by analogy with a form of ZrVSi, in space group P4/nmm."]}, "run_times": {"this_property": ["The learned potential PET-OMat, first guess at the structure, which DFT may not use (12 atoms): 11 s on 4 vCPUs (AMD EPYC).", "The learned potential PET-OMat, screening and relaxations of candidate slabs, 4 runs (at most 96 atoms): from 33 s (1 face) to 2.5 min (13 faces) on 16 vCPUs, summing to 4.3 min.", "r²SCAN relaxation in a fixed cell, 3 runs (24 atoms, spin-polarised, cell with vacuum): from 1.9 min (50 k-points, 5 steps) to 2.5 min (40 k-points, 6 steps) on 16 vCPUs (Intel Xeon), summing to 6.4 min.", "r²SCAN single point, 6 runs (spin-polarised): from 65 s (12 atoms, 1,050 k-points) to 3.0 min (24 atoms, 105 k-points, cell with vacuum) on 16 vCPUs (Intel Xeon), summing to 11 min.", "Together these used 5.9 vCPU-hours.", "These runs were for 3 cuts of its faces together."]}}